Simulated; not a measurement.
{"formula": "TlAuBr6", "space_group": "P-1", "property": "Mössbauer parameters", "of": {"nucleus": "197Au"}, "method": {"name": "r²SCAN+rVV10", "program": "dft", "known_error": "Those of linear gold(I) were 11 to 38% too small, and those of square-planar gold(III) up to 1.9 mm/s off, most of all where the measured one is near zero."}, "notes": ["Spin–orbit coupling is left out, which can move the gradients at and beside Tl and Au. In our tests it moved some heavy elements' by next to nothing, and Bi's in Bi₂Se₃ by over half.", "The remaining notes are on the crystal's structure and ground state.", "In our tests on compounds of Rh, Ir, Pd, Pt or Au with oxygen or a halogen, the gap in r²SCAN+rVV10 was typically 30 to 50% narrower than HSE06's, which may itself be too wide."], "structure": {"cell": {"a": 5.97, "b": 7.262, "c": 6.633, "alpha": 68.25, "beta": 72.52, "gamma": 81.96}, "sites": [["Tl", "1a", 0, 0, 0], ["Au", "1e", 0.5, 0.5, 0], ["Br", "2i", 0.0884, 0.7963, 0.3695], ["Br", "2i", 0.2632, 0.3807, 0.8298], ["Br", "2i", 0.4373, 0.8372, 0.7535]], "relaxed_in": "r²SCAN+rVV10", "starting_structure": "a calculated one from the Alexandria database"}, "values": {"sites": {"Au": {"isomer_shift_mm_per_s": null, "quadrupole_splitting_mm_per_s": 0.69, "Vzz_1e21_V_per_m2": 6.5, "asymmetry": 0.06, "Vzz_axis": "at 89° to its shortest bond (to Br)"}}}, "ground_state": {"method": "r²SCAN+rVV10", "program": "dft", "energy_above_hull_meV_per_atom": 33, "magnetic_order": "none"}, "notes_on_the_results": {"notes": ["The parameters are for atoms at rest. Velocities are for the γ ray of 77.3 keV. The splitting has the sign of eQVzz, for the ground level's tabulated quadrupole moment Q of +547 mb (Stone, IAEA, INDC(NDS)-0833, 2021).", "At Au the isomer shift comes out as +0.61 mm/s.", "By Löwdin's projections in the DFT code, Au's d orbitals hold 9.37 electrons, and dxy + dx²−y² − (dxz + dyz)/2 − dz² is −0.49, with z along the axis of Vzz. These counts move charge from anions to cations, so they compare only between sites with like neighbours, and to about 0.03 electron. A positive imbalance makes Vzz more positive, but uneven p orbitals, which aren't counted, often outweigh it.", "The isomer shift is against a source in Pt, from the density at the nucleus by a straight line that is fitted to the measured shifts of 12 sites. It misses those by nearly a fifth of their range, so the shift isn't given as a value."]}, "run_times": {"this_property": ["r²SCAN+rVV10 single point with electric field gradients (8 atoms, 168 k-points): 36 s on 4 vCPUs (Intel Xeon).", "r²SCAN+rVV10 single point (8 atoms, 168 k-points): 14 s on 16 vCPUs (Intel Xeon).", "Together these used 6.1 vCPU-minutes."]}}